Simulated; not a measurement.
{"formula": "W", "space_group": "Im-3m", "property": "phonon-limited electrical resistivity", "method": {"name": "Harmonic phonons and their coupling to the electrons by linear response in PBEsol, with spin–orbit coupling, and then the Boltzmann equation, whose result our own script scales to the converged plasma energy", "program": "dft", "known_error": "In our tests on 16 heavy metals it gave 0.6 to 1.3 times the measured resistivities, and typically 0.85 times."}, "notes": ["The mesh of phonons stands for a supercell 14 Å wide. The electrons' smearing of 0.4 eV, with which the phonons were calculated, can hide a weak charge-density wave.", "The wire is a square one, whose walls scatter every electron diffusely.", "In our tests on 19 superconductors, which were without spin–orbit coupling, λ in PBEsol missed the value inferred from experiment by a factor of 1.4 on average.", "It's in PBEsol since the DFT code's linear response in r²SCAN doesn't take spin–orbit coupling."], "caution": "Some of these results are doubtful; see the notes after them.", "values": {"resistivity_300K_microohm_cm": 5.4, "resistivity_rise_300K_percent_per_K": 0.37, "resistivity_77K_microohm_cm": 0.72, "resistivity_of_8nm_wire_along_best_of_three_axes_300K_microohm_cm": 18, "current_weighted_mean_free_path_300K_nm": 19, "drude_lifetime_300K_fs": 18, "electronic_thermal_conductivity_by_wiedemann_franz_300K_W_per_m_K": 140, "plasma_energy_eV": 7.0, "root_mean_square_fermi_speed_1e6_m_per_s": 0.89, "states_of_both_spins_at_fermi_level_per_eV_per_atom": 0.38, "electron_phonon_coupling_lambda": 0.24, "transport_electron_phonon_coupling": 0.24, "phonon_energy_below_which_half_of_the_transport_coupling_lies_meV": 20}, "measured": ["The measured resistivity is 5.28 μΩ cm, at 293 K (quoted by Wikipedia).", "A measured resistivity includes scattering by defects, and in a magnet by spins.", "Measured: electron–phonon coupling constant 0.28 (by McMillan's formula).", "Measured: electron–phonon coupling constant 0.28 (bulk value).", "Measured: plasma energy 6.2 eV (295 K, Drude fit).", "Measured: plasma energy 7 eV (infrared surface-wave interferometry).", "Measured: resistivity 5.6 μΩ cm (bcc).", "Measured: resistivity 5.5 μΩ cm (293 K).", "Measured: resistivity 5.65 μΩ cm (bulk)."], "structure": {"cell": {"a": 3.169}, "sites": [["W", "2a", 0, 0, 0]], "relaxed_in": "r²SCAN", "starting_structure": "a measured one from the Crystallography Open Database"}, "ground_state": {"method": "r²SCAN", "program": "dft", "energy_above_hull_meV_per_atom": 0, "magnetic_order": "none"}, "notes_on_the_results": {"notes": ["The values aren't for the structure given, but for the one to which it relaxes again in PBEsol without spin–orbit coupling, where its volume is 1.4% smaller.", "In μΩ cm, the resistivity is 1207 times the transport coupling, λ_tr, over the square of the plasma energy in eV, times 0.95 for how fully 300 K excites the phonons, and times 0.97 for the rest: the current favours the states that scatter least, and the bands change within kT of the Fermi level. The rise with temperature and the value at 77 K are by Ziman's formula, which at 77 K lay 10 to 80% above the full Boltzmann equation in our tests.", "The mean free path isn't scaled to the converged plasma energy, and its convergence with the mesh for the Fermi surface wasn't checked. With an eighth of the points on the mesh for the Fermi surface, the resistivity comes out 4% higher, and the wire's differs by under 1%. The full mesh's density of states is within 3% of the converged one. The phonons' own mesh wasn't refined. The phonons were calculated directly at none of the wavevectors that would double the primitive cell, so an instability there could be missed."]}, "run_times": {"this_property": ["PBEsol single point (1 atom, 9×9×9 k-mesh): 1 s on 4 vCPUs (AMD EPYC).", "PBEsol relaxation, 2 runs (1 atom): 5 s (24×24×24 k-mesh, 4 steps) and 9 s (18×18×18 k-mesh, 5 steps) on 4 vCPUs (AMD EPYC).", "PBEsol+SOC DFPT electron–phonon coupling with its ground state, Boltzmann resistivity and Eliashberg equations (1 atom, 15×15×15 k-mesh, 5×5×5 q-mesh, 44×44×44 fine k- and q-mesh): 5.9 min on 60 vCPUs (AMD EPYC).", "Together these used 5.9 vCPU-hours."]}}